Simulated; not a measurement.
{"formula": "HfZrBi", "space_group": "P4/nmm", "property": "Bader charges", "method": {"name": "r²SCAN, with Bader's analysis of the density", "program": "our DFT code", "known_error": "In our tests on over 100 crystals, our DFT code's and VASP's mean charges of an element differed by 0.01 e in the median, and by about 0.3 e at most, in perchlorates, where our DFT code's match a calculation with all the electrons."}, "notes": ["A Bader charge is not an oxidation state: in a salt it's usually smaller, and in an alloy it also counts how the atoms share the space.", "Our own script averages the atoms' charges, and gives any maximum of the density on a bond between two like atoms of a non-metal or metalloid to those atoms.", "Electrons between the atoms, as in an electride, count as an atom's unless the density has a maximum there.", "The values leave out spin–orbit coupling."], "structure": {"origin_choice": 2, "cell": {"a": 4.131, "c": 8.252}, "sites": [["Hf", "2a", 0.75, 0.25, 0], ["Zr", "2c", 0.25, 0.25, 0.3659], ["Bi", "2c", 0.25, 0.25, 0.7291]], "relaxed_in": "r²SCAN", "starting_structure": "a calculated one from the Alexandria database"}, "values": {"mean_charges_e": {"Hf": 0.55, "Zr": 1.14, "Bi": -1.69}, "mean_basin_volumes_Å3": {"Hf": 19.2, "Zr": 18.9, "Bi": 32.3}}, "ground_state": {"method": "r²SCAN", "program": "our DFT code", "energy_above_hull_meV_per_atom": 46, "magnetic_order": "none"}, "notes_on_the_results": {"notes": ["The remaining notes are on the crystal's structure and ground state.", "The crystal's relaxation began in space group Pmmn with 6 atoms in the primitive cell, and ended within 0.03 Å of the higher symmetry of space group P4/nmm."]}, "run_times": {"this_property": ["Our DFT code, r²SCAN single point with Bader charges (6 atoms, 576 k-points): 48 s on 4 vCPUs (Intel Xeon)."]}}